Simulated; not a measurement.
{"material": "P-3m1 SiTe₂(0001) on P6₃/mmc Ti₂GaC(0001)", "family": "joints between two conductors", "design": {"substrate": "Ti2GaC", "film": "SiTe2", "fit": 1}, "method": "One abrupt interface between two stoichiometric slabs in vacuum, at 0 K, with the film strained to the substrate. Indices are on the axes of each space group's standard setting. Each crystal was relaxed beforehand in r²SCAN+rVV10 in VASP. The learned potential PET-MAD ranked its faces and endings, and with D3 chose the arrangement, and but for magnetic metals and some other magnets set the film's thinning and inner displacements and each slab's far face, which DFT holds as they are. r²SCAN+rVV10 in our DFT code (PAW, 480 eV, dipole correction) relaxed up to 6 Å on each side of the interface, and the same atoms of each slab alone, for up to three pairs of endings. The values are those of the pair with the highest work of separation less the cost of its two cuts, which is the potential's less what the bare slabs gain in DFT.", "check_against_measurements": {"summary": "The works were compared with published values for 30 pairs. The 6 pairs of solid elements, whose values rest on estimated surface energies, were 0.27 J/m² off (root mean square), but the 24 of a metal on a carbide, nitride or boride, mostly measured as liquid drops and then raised by 28% (the median by which the solid metals' calculated surface energies exceed their liquids' measured surface tensions), were 1.3 J/m² too high on average, and their differences hardly beat predicting none (1.15 against 1.26 J/m²). The work functions of 41 faces, nearly all of elements, were 0.31 eV off, and 0.11 eV too low on average. Works between other compounds, and the distance, are unchecked. About a fifth of the library was added after this comparison: most of its magnets, ordered alloys and semimetals, every crystal of over 24 atoms, and those with Pr, Nd or a noble gas.", "properties": {"work of separation": {"bar": "missed, with an error in a change of 1.18 J/m², against a bar of 0.45 and 1.44 for predicting no change", "least_change_taken_as_resolved": "1.45 J/m²"}, "contact potential": {"bar": "missed, with an error in a change of 0.41 eV, against a bar of 0.30 and 0.82 for predicting no change", "least_change_taken_as_resolved": "0.45 eV"}}}, "warnings": ["Nothing tests how far the two crystals would react in time, or whether this interface could be grown. Other faces, endings or oxygen contents can give very different values."], "substrate": {"formula": "Ti2GaC", "space_group": "P6_3/mmc", "lattice_lengths_A": [3.064, 3.064, 13.316], "face": "(0001)", "cells_in_the_ending": 1, "outer_planes_before_relaxing": "Ti, C at 1.1 Å, Ti at 2.3 Å", "on_the_relaxed_bare_face": "each element's outermost atom lies at a depth of 0.0 Å for Ti, 1.1 Å for C and 4.5 Å for Ga", "bare_work_function_eV": 4.83}, "film": {"formula": "SiTe2", "space_group": "P-3m1", "lattice_lengths_A": [3.786, 3.786, 6.783], "face": "(0001)", "cells_in_the_ending": 1, "outer_planes_before_relaxing": "Te, Si at 1.6 Å", "on_the_relaxed_bare_face": "each element's outermost atom lies at a depth of 0.0 Å for Te and 1.6 Å for Si", "note": "The lattice lengths are the unstrained crystal's, and the bare levels the strained film's.", "bare_work_function_eV": 4.74}, "fit": "9 cells of SiTe₂(0001) on 13 of Ti₂GaC(0001), with [1-210] along [7-5-20], in 105.7 Å² and 158 atoms; the film is strained by −2.7% and −2.7% in the plane and +2.7% along its normal", "values": {"work_of_separation_J_per_m2": 3.27, "shortest_distance_across_A": 2.57, "contact_potential_eV": -0.09}, "standard_errors": {}, "definitions": {"work_of_separation_J_per_m2": "The energy to part the interface into two relaxed slabs, with the film still strained.", "shortest_distance_across_A": "The shortest distance between an atom of the substrate and one of the film.", "contact_potential_eV": "The film's work function less the substrate's, on the bare faces that join."}, "search": ["the learned potential PET-MAD, with D3's dispersion, relaxed 32 placings of 2 pairs of endings, and has a work of separation of 3.42 J/m² for this one", "Ti₂GaC ends, before relaxing and in one cell of its face, in Ti, C at 1.1 Å, Ti at 2.3 Å", "SiTe₂ ends, before relaxing and in one cell of its face, in Te, Si at 1.6 Å"], "other_endings": [], "bonding": "shortest distance across 2.57 Å (Te–Ti, the film's atom first); contacts within 1.17 times their covalent radii and 0.7 Å of both atoms' shortest: Te–Ti 25.5 per nm² at 2.57–3.20 Å", "structure": {"cell_A": [[-3.064, 10.615, 0.0], [-7.661, -7.961, 0.0], [0.0, 0.0, 38.4]], "symbols": "Ga Ti C Ti Ga Ti C Ti Ga Ti C Ti Ga Ti C Ti Ga Ti C Ti Ga Ti C Ti Ga Ti C Ti Ga Ti C Ti Ga Ti C Ti Ga Ti C Ti Ga Ti C Ti Ga Ti C Ti Ga Ti C Ti Ga Ti C Ti Ga Ti C Ti Ga Ti C Ti Ga Ti C Ti Ga Ti C Ti Ga Ti C Ti Ga Ti C Ti Ga Ti C Ti Ga Ti C Ti Ga Ti C Ti Ga Ti C Ti Ga Ti C Ti Ga Ti C Ti Te Si Te Te Si Te Te Si Te Te Si Te Te Si Te Te Si Te Te Si Te Te Si Te Te Si Te Te Si Te Te Si Te Te Si Te Te Si Te Te Si Te Te Si Te Te Si Te Te Si Te Te Si Te", "substrate_atoms": 104, "positions_from_the_learned_potential_A": [[-6.13, -3.54, 7.44], [-4.6, -4.42, 9.56], [-6.13, -5.31, 10.72], [-6.13, -3.54, 11.86], [-4.6, -4.42, 14.02], [-6.12, -3.53, 16.21], [-6.13, -5.28, 17.33], [-4.6, -4.42, 18.59], [-7.66, -0.89, 7.44], [-6.13, -1.77, 9.56], [-7.66, -2.65, 10.72], [-7.66, -0.88, 11.86], [-6.13, -1.77, 14.02], [-7.67, -0.88, 16.22], [-7.67, -2.64, 17.36], [-6.09, -1.78, 18.48], [-9.19, 1.77, 7.44], [-7.66, 0.88, 9.56], [-9.2, -0.0, 10.72], [-9.2, 1.77, 11.86], [-7.66, 0.88, 14.02], [-9.19, 1.76, 16.22], [-9.19, -0.0, 17.43], [-7.61, 0.85, 18.55], [-4.6, -0.89, 7.44], [-3.07, -1.77, 9.56], [-4.6, -2.65, 10.72], [-4.6, -0.88, 11.86], [-3.06, -1.77, 14.02], [-4.58, -0.91, 16.16], [-4.56, -2.67, 17.33], [-3.0, -1.73, 18.46], [-6.13, 1.77, 7.44], [-4.6, 0.88, 9.56], [-6.13, -0.0, 10.72], [-6.13, 1.77, 11.86], [-4.6, 0.88, 14.02], [-6.16, 1.75, 16.16], [-6.11, -0.03, 17.33], [-4.55, 0.86, 18.33], [-7.66, 4.42, 7.44], [-6.13, 3.54, 9.56], [-7.66, 2.65, 10.72], [-7.66, 4.42, 11.86], [-6.13, 3.54, 14.02], [-7.67, 4.43, 16.21], [-7.67, 2.64, 17.36], [-6.12, 3.47, 18.46], [-3.06, 1.77, 7.44], [-1.53, 0.88, 9.56], [-3.07, -0.0, 10.72], [-3.07, 1.77, 11.86], [-1.53, 0.88, 14.02], [-3.06, 1.77, 16.1], [-3.02, -0.01, 17.24], [-1.54, 0.94, 18.33], [-4.6, 4.42, 7.44], [-3.07, 3.54, 9.56], [-4.6, 2.65, 10.72], [-4.6, 4.42, 11.86], [-3.06, 3.54, 14.02], [-4.63, 4.43, 16.16], [-4.62, 2.62, 17.24], [-3.11, 3.5, 18.33], [-6.13, 7.08, 7.44], [-4.6, 6.19, 9.56], [-6.13, 5.31, 10.72], [-6.13, 7.08, 11.86], [-4.6, 6.19, 14.02], [-6.12, 7.07, 16.21], [-6.15, 5.29, 17.33], [-4.62, 6.17, 18.48], [-7.66, -6.19, 7.44], [-9.2, 3.54, 9.56], [-0.0, -0.0, 10.72], [-7.66, -6.19, 11.86], [-9.19, 3.54, 14.02], [-7.64, -6.17, 16.16], [-7.65, -7.94, 17.33], [-9.2, 3.58, 18.48], [-1.53, 4.42, 7.44], [-7.66, -4.42, 9.56], [-1.53, 2.65, 10.72], [-1.53, 4.42, 11.86], [-7.66, -4.42, 14.02], [-1.53, 4.47, 16.16], [-1.54, 2.69, 17.24], [-7.73, -4.39, 18.46], [-3.06, 7.08, 7.44], [-9.2, -1.77, 9.56], [-3.07, 5.31, 10.72], [-3.07, 7.08, 11.86], [-9.19, -1.77, 14.02], [-3.05, 7.09, 16.22], [-3.09, 5.31, 17.33], [-9.24, -1.79, 18.55], [-1.53, -0.89, 7.44], [-3.07, 8.85, 9.56], [-4.6, 7.96, 10.72], [-1.53, -0.88, 11.86], [-3.06, 8.85, 14.02], [-1.49, -0.9, 16.16], [-4.57, 7.96, 17.36], [-3.06, 8.9, 18.55], [-7.15, -7.05, 30.96], [-3.07, 9.46, 29.32], [-1.54, 0.31, 27.66], [-7.07, -7.13, 24.26], [-3.11, 9.42, 22.78], [-1.71, -0.08, 20.69], [-3.07, 1.79, 30.96], [-3.58, -0.27, 29.32], [-5.11, 1.2, 27.66], [-3.07, 1.78, 24.15], [-3.7, -0.29, 22.69], [-5.33, 1.54, 20.68], [-6.64, 2.68, 30.96], [-7.15, 0.61, 29.32], [-8.69, 2.08, 27.66], [-6.52, 2.71, 24.28], [-7.16, 0.65, 22.78], [-8.88, 2.03, 20.68], [-8.17, -3.52, 30.96], [-1.02, 2.38, 29.32], [-2.56, 3.85, 27.66], [-8.21, -3.65, 24.29], [-0.96, 2.28, 22.7], [-2.12, 3.87, 20.68], [-4.09, 5.33, 30.96], [-4.6, 3.26, 29.32], [-6.13, 4.74, 27.66], [-4.08, 5.42, 24.27], [-4.55, 3.37, 22.69], [-6.05, 4.93, 20.69], [-4.6, -4.4, 30.96], [-8.17, 4.15, 29.32], [-6.64, -4.99, 27.66], [-4.6, -4.41, 24.22], [-8.09, 4.11, 22.73], [-6.49, -5.18, 20.68], [-9.19, 0.02, 30.96], [-2.05, 5.92, 29.32], [-3.58, 7.39, 27.66], [-9.2, 0.01, 24.31], [-2.0, 5.89, 22.79], [-3.44, 7.22, 20.68], [-2.04, -1.75, 30.96], [-5.62, 6.8, 29.32], [-4.09, -2.34, 27.66], [-2.14, -1.67, 24.28], [-5.63, 6.89, 22.73], [-4.3, -2.4, 20.69], [-5.62, -0.86, 30.96], [-6.13, -2.93, 29.32], [-7.67, -1.46, 27.66], [-5.72, -0.91, 24.27], [-6.21, -2.99, 22.74], [-7.59, -1.27, 20.67]], "relaxed_positions_A": [[-6.13, -3.54, 7.44], [-4.6, -4.42, 9.56], [-6.13, -5.31, 10.72], [-6.13, -3.54, 11.86], [-4.6, -4.42, 14.02], [-6.12, -3.53, 16.22], [-6.14, -5.28, 17.34], [-4.6, -4.42, 18.58], [-7.66, -0.89, 7.44], [-6.13, -1.77, 9.56], [-7.66, -2.65, 10.72], [-7.66, -0.88, 11.86], [-6.13, -1.77, 14.02], [-7.68, -0.88, 16.22], [-7.67, -2.64, 17.36], [-6.1, -1.77, 18.49], [-9.19, 1.77, 7.44], [-7.66, 0.88, 9.56], [-9.2, -0.0, 10.72], [-9.2, 1.77, 11.86], [-7.66, 0.88, 14.02], [-9.19, 1.76, 16.22], [-9.2, 0.0, 17.42], [-7.63, 0.86, 18.54], [-4.6, -0.89, 7.44], [-3.07, -1.77, 9.56], [-4.6, -2.65, 10.72], [-4.6, -0.88, 11.86], [-3.06, -1.77, 14.02], [-4.58, -0.91, 16.17], [-4.57, -2.66, 17.34], [-3.01, -1.73, 18.45], [-6.13, 1.77, 7.44], [-4.6, 0.88, 9.56], [-6.13, -0.0, 10.72], [-6.13, 1.77, 11.86], [-4.6, 0.88, 14.02], [-6.16, 1.75, 16.17], [-6.12, -0.02, 17.34], [-4.55, 0.86, 18.37], [-7.66, 4.42, 7.44], [-6.13, 3.54, 9.56], [-7.66, 2.65, 10.72], [-7.66, 4.42, 11.86], [-6.13, 3.54, 14.02], [-7.68, 4.43, 16.22], [-7.68, 2.64, 17.35], [-6.13, 3.48, 18.46], [-3.06, 1.77, 7.44], [-1.53, 0.88, 9.56], [-3.07, -0.0, 10.72], [-3.07, 1.77, 11.86], [-1.53, 0.88, 14.02], [-3.07, 1.77, 16.12], [-3.03, -0.01, 17.26], [-1.54, 0.94, 18.37], [-4.6, 4.42, 7.44], [-3.07, 3.54, 9.56], [-4.6, 2.65, 10.72], [-4.6, 4.42, 11.86], [-3.06, 3.54, 14.02], [-4.63, 4.42, 16.17], [-4.63, 2.62, 17.27], [-3.11, 3.51, 18.37], [-6.13, 7.08, 7.44], [-4.6, 6.19, 9.56], [-6.13, 5.31, 10.72], [-6.13, 7.08, 11.86], [-4.6, 6.19, 14.02], [-6.13, 7.07, 16.22], [-6.15, 5.29, 17.34], [-4.62, 6.17, 18.48], [-7.66, -6.19, 7.44], [-9.2, 3.54, 9.56], [-0.0, -0.0, 10.72], [-7.66, -6.19, 11.86], [-9.19, 3.54, 14.02], [-7.65, -6.16, 16.17], [-7.66, -7.93, 17.35], [-9.21, 3.57, 18.48], [-1.53, 4.42, 7.44], [-7.66, -4.42, 9.56], [-1.53, 2.65, 10.72], [-1.53, 4.42, 11.86], [-7.66, -4.42, 14.02], [-1.54, 4.46, 16.18], [-1.55, 2.69, 17.27], [-7.72, -4.39, 18.46], [-3.06, 7.08, 7.44], [-9.2, -1.77, 9.56], [-3.07, 5.31, 10.72], [-3.07, 7.08, 11.86], [-9.19, -1.77, 14.02], [-3.06, 7.09, 16.22], [-3.09, 5.3, 17.35], [-9.23, -1.79, 18.54], [-1.53, -0.89, 7.44], [-3.07, 8.85, 9.56], [-4.6, 7.96, 10.72], [-1.53, -0.88, 11.86], [-3.06, 8.85, 14.02], [-1.5, -0.9, 16.17], [-4.58, 7.96, 17.36], [-3.07, 8.89, 18.54], [-7.13, -7.06, 31.13], [-3.05, 9.45, 29.49], [-1.52, 0.31, 27.83], [-7.06, -7.12, 24.34], [-3.08, 9.38, 22.9], [-1.74, -0.15, 20.69], [-3.05, 1.79, 31.13], [-3.56, -0.28, 29.49], [-5.09, 1.19, 27.83], [-3.06, 1.78, 24.23], [-3.69, -0.3, 22.77], [-5.37, 1.58, 20.69], [-6.62, 2.67, 31.13], [-7.13, 0.6, 29.49], [-8.67, 2.08, 27.83], [-6.5, 2.71, 24.36], [-7.18, 0.66, 22.88], [-8.89, 2.01, 20.66], [-8.15, -3.52, 31.13], [-1.01, 2.37, 29.49], [-2.54, 3.85, 27.83], [-8.19, -3.66, 24.36], [-0.95, 2.27, 22.76], [-2.06, 3.88, 20.7], [-4.07, 5.32, 31.13], [-4.58, 3.26, 29.49], [-6.12, 4.73, 27.83], [-4.06, 5.42, 24.33], [-4.53, 3.36, 22.75], [-6.0, 4.95, 20.66], [-4.58, -4.41, 31.13], [-8.16, 4.14, 29.49], [-6.63, -5.0, 27.83], [-4.58, -4.41, 24.26], [-8.08, 4.08, 22.79], [-6.5, -5.24, 20.66], [-9.18, 0.02, 31.13], [-2.03, 5.91, 29.49], [-3.56, 7.38, 27.83], [-9.18, 0.01, 24.47], [-1.96, 5.92, 22.88], [-3.41, 7.22, 20.66], [-2.02, -1.75, 31.13], [-5.6, 6.8, 29.49], [-4.07, -2.35, 27.83], [-2.14, -1.68, 24.37], [-5.6, 6.89, 22.79], [-4.35, -2.38, 20.65], [-5.6, -0.87, 31.13], [-6.11, -2.93, 29.49], [-7.65, -1.46, 27.83], [-5.7, -0.92, 24.33], [-6.21, -2.99, 22.79], [-7.6, -1.25, 20.67]], "largest_force_eV_per_A": 0.037}, "run_times": ["structure search with the learned potential PET-MAD and D3 (158 atoms): 217 s on 16 vCPUs (Intel Xeon).", "r²SCAN+rVV10 relaxation of a slab in our DFT code, 3 runs (54 to 158 atoms): 147 to 465 s each on 16 vCPUs (Intel Xeon).", "r²SCAN+rVV10 single point of a slab in our DFT code (158 atoms): 233 s on 60 vCPUs (Intel Xeon).", "r²SCAN+rVV10 single point of a slab in our DFT code, 2 runs (54 to 104 atoms): 89 to 234 s each on 16 vCPUs (Intel Xeon)."]}